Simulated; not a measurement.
{"formula": "FrZnCmS3", "space_group": "Cmcm", "property": "refractive index and optical absorption", "method": {"name": "r²SCAN+rVV10 by independent particles, moved to HSE06's gap, without excitons, local fields, phonons or spin–orbit coupling", "program": "dft", "known_error": "We have no test on magnets, and in our tests on 54 other crystals with direct gaps over 1.2 eV, it missed the refractive index measured below the gap by 3% on average."}, "notes": ["In a magnet one shift for all transitions is crude, and those within an ion's own shell, which colour many such crystals, are missing. If p, d or f levels of Cm form a band edge, spin–orbit coupling mixes them, which can brighten a weak or forbidden transition, though not one that parity forbids. r²SCAN+rVV10 misplaces the f levels of Cm, so the transitions from or to them are unreliable.", "Spin–orbit coupling, which is left out, narrows the band gap by an estimated 0.18 eV, and may move the onsets by as much.", "The onsets share the error of HSE06's gap. We have no test on such magnets, and in our tests on four magnetic dioxides of actinides HSE06 missed the measured gap by 0.3 eV on average.", "The remaining notes are on the crystal's structure and ground state.", "Nearly all the compounds of Cm and Fr from which the hull is built are copies of like elements' compounds, so a missing competing phase is likelier than usual.", "The gap in r²SCAN+rVV10 is typically 20 to 30% too narrow, by our tests.", "With spin–orbit coupling a gap in r²SCAN+rVV10 is usually too narrow, so it needn't be nearer the real one than the gap without.", "r²SCAN+rVV10 can choose the wrong magnetic order, or give one to a crystal that really has none."], "caution": "The crystal's structure or ground state is in some doubt; see the notes after the results.", "values": {"refractive_index_at_long_wavelengths": 2.22, "electronic_permittivity": 4.91, "refractive_index_at_589_nm": 2.32, "refractive_index_at_589_nm_by_polarisation": {"along a": 2.36, "along b": 2.22, "along c": 2.36}, "birefringence_at_long_wavelengths": 0.112, "birefringence_at_589_nm": 0.136, "abbe_number": 16, "onset_of_direct_absorption_at_1_per_μm_eV": 3.68, "onset_above_band_gap_eV": 0.09, "onset_of_direct_absorption_at_10_per_μm_eV": 3.89, "direct_absorption_at_589_nm_per_μm": 0, "efficiency_of_an_ideal_solar_cell_0.5_μm_thick_by_direct_absorption_percent": 0.7}, "structure": {"cell": {"a": 4.062, "b": 15.562, "c": 10.731}, "sites": [["Fr", "4c", 0, 0.2623, 0.25], ["Zn", "4c", 0, 0.5417, 0.25], ["Cm", "4a", 0, 0, 0], ["S", "4c", 0, 0.9523, 0.25], ["S", "8f", 0, 0.3847, 0.564]], "relaxed_in": "r²SCAN+rVV10", "starting_structure": "a guess, made by putting other elements into another crystal's structure, with its cell estimated from like compounds, by learned potentials and a fit to DFT's volumes"}, "ground_state": {"method": "r²SCAN+rVV10", "program": "dft", "energy_above_hull_meV_per_atom": 0, "magnetic_order": "antiferromagnetic"}, "notes_on_the_results": {"notes": ["Every transition is moved up by 0.65 eV, which makes the least direct gap 3.60 eV, as in HSE06. That is also its band gap, to within 0.02 eV.", "The transition across r²SCAN+rVV10's least direct gap is weak: its Kane energy 2|p|²/m is 0.34 eV, as a mean over polarisations (1.0 along a, 0.00 along b and 0.00 along c). The first transition at that point whose mean Kane energy is 1 eV or more lies 0.07 eV higher.", "The polarisations' onsets lie close together: their spread, from where one reaches 1 per μm to where all do, is 0.02 eV.", "Up to 11 eV, the mean ε₂, smoothed by 0.1 eV, has peaks of 5.2 at 5.1 eV, 6.2 at 6.0 eV and 7.4 at 7.7 eV.", "The remaining notes are on the crystal's structure and ground state.", "The ground state's band edges weren't searched for again with spin–orbit coupling, so its gap with that may be too wide."]}, "run_times": {"this_property": ["HSE06 single point with band energies (24 atoms, 6 k-points, bands at 3 k-points, spin-polarised): 3.5 min on 32 vCPUs (AMD EPYC).", "r²SCAN+rVV10 single point with independent-particle optics, 2 runs (24 atoms, 72 k-points, spin-polarised): 3.9 min (1 k-point for the optics, 99 empty bands) and 69 min (168 empty bands, k·p interpolation between the k-points) on 16 vCPUs (Intel Xeon).", "Together these used 21 vCPU-hours."]}}